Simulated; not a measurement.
{"formula": "Pt2Ge", "space_group": "P-62m", "property": "relaxed structure and ground state", "method": {"name": "r²SCAN-L", "program": "VASP 6.6.1", "in_general": "The crystal is relaxed with density functional theory in VASP, a plane-wave PAW code, using r²SCAN-L, a meta-GGA functional that takes the density's Laplacian in place of the orbitals' kinetic energy, with spin. DFT starts from a learned potential's guess (PET-MAD or PET-OMat) where that lies near the starting structure, and from the starting structure too where the guess goes far. A few collinear magnetic orders are tried wherever a moment survives, and the relaxation keeps the starting symmetry unless such an order lowers it. All this is at 0 K, for perfectly ordered crystals, without zero-point energy, spin–orbit coupling, a Hubbard U or long-range dispersion forces. VASP gives the energies, forces and stresses, and our own optimiser moves the atoms and the cell, with the stress corrected for the finite cutoff. With moments it converges badly in VASP at these settings. In our tests on 16 small magnets a tenth of its runs failed, and only four crystals had a result after four or more hours on 16 CPUs. Four elements that it doesn't take here converged in it to energies that seem too low by over 0.1 eV per atom, and a compound could do the same.", "caveats": ["In our tests this functional took one or more elements, which it isn't run on, to energies that seem too low by over 0.1 eV per atom. A compound could do the same."]}, "values": {"volume_Å3_per_atom": 15.86, "density_g_per_cm3": 16.16, "formation_energy_eV_per_atom": -0.309, "band_gap_eV": 0.0, "magnetic_order": "none"}, "structure": {"cell": {"a": 6.795, "c": 3.569}, "sites": [["Pt", "3f", 0.3767, 0, 0], ["Pt", "3g", 0.7152, 0, 0.5], ["Ge", "1a", 0, 0, 0], ["Ge", "2d", "1/3", "2/3", 0.5]], "relaxed_in": "r²SCAN-L", "starting_structure": "a calculated one from the Materials Project", "before_relaxation": {"space_group": "P-62m", "cell": {"a": 6.744, "c": 3.541}, "sites": [["Pt", "3f", 0.3782, 0, 0], ["Pt", "3g", 0.7169, 0, 0.5], ["Ge", "1a", 0, 0, 0], ["Ge", "2d", "1/3", "2/3", 0.5]]}}, "notes_on_the_results": {"notes": ["Relaxed Pt₂Ge: space group P-62m, 9 atoms in the primitive cell, 15.86 Å³ per atom, 16.16 g/cm³", "Neighbours: Pt1 has 5 Ge (1 at 2.56 and 4 at 2.78 Å) and 6 Pt (2 at 2.91 and 4 at 2.92 Å). Pt2 has 4 Ge (2 at 2.45 and 2 at 2.63 Å) and 6 Pt (2 at 2.91 and 4 at 2.92 Å). Ge1 has 9 Pt (3 at 2.56 and 6 at 2.63 Å) [tricapped trigonal prism]. Ge2 has 9 Pt (3 at 2.45 and 6 at 2.78 Å). The shortest Ge–Ge distance is 3.57 Å.", "Formation energy: −0.309 eV per atom, from fcc Pt (space group Fm-3m) and Ge (space group Fd-3m).", "Magnetism: no moments. No lower state came from starting with parallel spins.", "Band gap (r²SCAN-L): none, so it is a metal. Its electrons could fill whole bands, but these overlap the next by at least 1.37 eV. The density of states at the Fermi level, averaged over about 0.1 eV, is 0.20 per eV per atom."]}, "run_times": {"this_calculation": ["VASP, r²SCAN-L single point, 3 runs (9 atoms, light settings): from 3.1 min (45 k-points, spin-polarised) to 5.0 min (225 k-points, spin-polarised) on 4 vCPUs (AMD EPYC), summing to 11 min.", "VASP, r²SCAN-L single point (9 atoms, 396 k-points): 3.1 min on 16 vCPUs (AMD EPYC).", "The learned potential PET-OMat, finite-difference Hessian to precondition DFT's relaxation, 2 runs (9 atoms): 7 to 10 s each on 4 vCPUs.", "VASP, r²SCAN-L relaxation, 2 runs (9 atoms): 5.1 min (225 k-points, 4 steps) and 5.6 min (396 k-points, 3 steps) on 16 vCPUs (AMD EPYC).", "VASP, r²SCAN-L single point with band energies (9 atoms, 396 k-points, bands at 98 k-points): 3.9 min on 16 vCPUs (AMD EPYC).", "Together these used 5.5 vCPU-hours."]}}